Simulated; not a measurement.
{"formula": "PrFeSb3", "space_group": "Pbcm", "property": "band gap", "method": {"name": "HSE06, without phonons or spin–orbit coupling", "program": "our DFT code", "known_error": "In our tests HSE06 gave no result for about one crystal in 500."}, "notes": ["The remaining notes are on the crystal's structure and ground state.", "Pr is calculated as trivalent, with its 4f electrons held in the core, so their moment and levels are left out. Its PAW file is pslibrary's, regenerated with an added f projector that was set by agreement with VASP.", "r²SCAN puts the magnetic metals Cr, Fe and Co too low in energy beside many of their compounds, so one that has been made can seem unstable, most of all where that element is among its competing phases.", "r²SCAN can give a metal moments that are too large, or that the real one lacks, and can choose the wrong order."], "caution": "The crystal's structure or ground state is in some doubt; see the notes after the results.", "structure": {"cell": {"a": 13.081, "b": 6.294, "c": 12.233}, "sites": [["Pr", "4c", 0.1982, 0.25, 0], ["Pr", "4d", 0.1907, 0.7198, 0.25], ["Fe", "8e", 0.4033, 0.5479, 0.6453], ["Sb", "4c", 0.47, 0.25, 0], ["Sb", "4c", 0.72, 0.25, 0], ["Sb", "4d", 0.2795, 0.2226, 0.25], ["Sb", "4d", 0.4354, 0.5893, 0.25], ["Sb", "8e", 0.0026, 0.5138, 0.6229]], "relaxed_in": "r²SCAN", "starting_structure": "a measured one from the Crystallography Open Database"}, "values": {"band_gap_eV": null}, "ground_state": {"method": "r²SCAN", "program": "our DFT code", "energy_above_hull_meV_per_atom": 53, "band_gap_eV": 0.0, "magnetic_order_without_4f_moments": "antiferromagnetic"}, "notes_on_the_results": {"notes": ["HSE06 gave no result. By the plan of our DFT code, the quick way to the hybrid's levels needs more memory than this cell's run had here, and no run with more gave a result. Another build or program may need far less.", "The remaining notes are on the crystal's structure and ground state.", "Its volume ends 5% larger than in the measured structure from which it began, which is beyond the usual error."]}, "run_times": {"this_property": ["Our DFT code, check of an input that wasn't run, unfinished: 14 s on 32 vCPUs (Intel Xeon)."]}}